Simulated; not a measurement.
{"formula": "Ca2TiVO6", "space_group": "C2/m", "property": "a calculation that gave no result", "of": {"calculation": "magnetocrystalline anisotropy", "settings": {"functional": "r2SCAN", "self-consistent": false}}, "method": {"name": "magnetocrystalline anisotropy, for the crystal as relaxed in r²SCAN+U (U = 1.4 eV on Ti and 1 eV on V)", "program": "dft"}, "notes": ["The remaining notes are on the crystal's structure and ground state.", "r²SCAN+U can choose the wrong magnetic order, or give one to a crystal that really has none.", "A U can give moments to a compound with one d electron that really has none, as it does the metal SrVO₃, and VO₂, whose ions really pair."], "structure": {"cell": {"a": 9.222, "b": 5.422, "c": 5.431, "beta": 125.8}, "sites": [["Ca", "4i", 0.2499, 0, 0.7628], ["Ti", "2a", 0, 0, 0], ["V", "2d", 0, 0.5, 0.5], ["O", "4i", 0.2576, 0, 0.3388], ["O", "8j", 0.0447, 0.2493, 0.7963]], "relaxed_in": "r²SCAN+U (U = 1.4 eV on Ti and 1 eV on V)", "starting_structure": "a calculated one from the Alexandria database"}, "ground_state": {"method": "r²SCAN+U", "program": "dft", "energy_above_hull_meV_per_atom": 17, "magnetic_order": "antiferromagnetic"}, "notes_on_the_results": {"notes": ["The anisotropy is not settled, since second variation couldn't be solved, and self-consistent runs alone aren't made for an order of so low a symmetry. The finest k-mesh has 64 points, with a smearing of 0.05 eV.", "The remaining notes are on the crystal's structure and ground state.", "Another structure of this formula, one from Alexandria in space group P2_1/c, lies 11 meV per atom below the crystal."]}, "run_times": {"this_calculation": ["r²SCAN single point with force-theorem magnetic anisotropy, stopped by an error (20 atoms, 64 k-points, spin-polarised): 39 s on 16 vCPUs (AMD EPYC).", "r²SCAN single point (20 atoms, 64 k-points, spin-polarised): 21 s on 16 vCPUs (AMD EPYC).", "pymatgen, Ewald sums of magnetic dipoles: 1 s on 4 vCPUs (AMD EPYC).", "Together these used 16 vCPU-minutes."]}}